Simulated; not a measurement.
{"formula": "AgAuSe", "space_group": "Cmcm", "property": "orbital make-up of the electronic states", "method": {"name": "r²SCAN, with Löwdin's projections of the states", "program": "our DFT code", "known_error": "In our tests on 61 crystals, our DFT code and VASP agreed within 0.05 eV on a centre and 1 point on a share nine times in ten, but another choice of orbitals often changes a share by 10 to 60% of itself, and typically moves a centre by 0.1 eV, or by 0.3 for an early metal's d and 0.7 for a metal's p."}, "notes": ["Our DFT code projects the states on free atoms' orbitals, made orthogonal by Löwdin's method, and our own script averages over energy, so counts and shares are approximate.", "A shell's centre is the mean energy of the middle 80% of its filled states, over all its element's atoms, and its marks are the means around their 10% and 90% points. Its count includes its share of the bonds, so a formally empty shell has one too.", "Energies are from the valence-band top, and states are counted down to −12 eV, or −17 for Se 4p. A shell may have gaps between its marks, so its centre is a mean and needn't be a level. Weight in a distant band can pull a mark far out, and the centre too.", "The shares of the highest filled and the lowest empty state are means over any states that are degenerate with them. Those within 0.3 eV can differ, since a flatter band nearby can outweigh that state.", "These states are calculated without spin–orbit coupling, which would split Au 5d and Se 4p.", "The remaining notes are on the crystal's structure and ground state.", "r²SCAN puts Cu's and Ag's filled d levels too high, so such a compound's gap is typically 0.6 to 1.1 eV too narrow, and can close."], "caution": "Some of these results are doubtful; see the notes after them.", "structure": {"cell": {"a": 4.632, "b": 8.324, "c": 7.41}, "sites": [["Ag", "4c", 0, 0.4753, 0.25], ["Au", "4a", 0, 0, 0], ["Se", "4c", 0, 0.8076, 0.25]], "relaxed_in": "r²SCAN", "starting_structure": "a calculated one from the Alexandria database"}, "values": {"filled_shells": {"Ag 4d": {"electrons_per_atom": 9.9, "centre_eV": -4.12, "lower_mark_eV": -5.3, "upper_mark_eV": -2.7}, "Au 5d": {"electrons_per_atom": 9.6, "centre_eV": -4.04, "lower_mark_eV": -5.8, "upper_mark_eV": -2.6}, "Se 4p": {"electrons_per_atom": 4.7, "centre_eV": -3.73, "lower_mark_eV": -6.5, "upper_mark_eV": -1.2}}, "shares_within_0.3_eV_of_the_valence_band_top_percent": {"Se 4p": 66, "Ag 4d": 17, "Au 5d": 14, "the rest": 3}, "shares_within_0.3_eV_of_the_conduction_band_bottom_percent": {"Se 4p": 13, "Au 5d": 5, "Ag 4d": 2, "the rest": 81}, "shares_of_the_highest_filled_state_percent": {"Se 4p": 69, "Ag 4d": 17, "Au 5d": 13, "the rest": 1}, "shares_of_the_lowest_empty_state_percent": {"Au 5d": 6, "Se 4p": 6, "Ag 4d": 1, "the rest": 87}}, "ground_state": {"method": "r²SCAN", "program": "our DFT code", "energy_above_hull_meV_per_atom": 22, "magnetic_order": "none"}, "notes_on_the_results": {"notes": ["The rest of the states lies in shells that aren't named, such as most elements' outer s, or in no orbital, as between the atoms. At the conduction-band bottom it is so large that the named shells are a poor description. Most metals' empty p shells aren't projected on, so their neighbours' counts and shares take in part of that weight.", "The remaining notes are on the crystal's structure and ground state.", "Another structure of this formula, one from Alexandria in space group C2/m, lies 15 meV per atom below the crystal."]}, "run_times": {"this_property": ["Our DFT code, r²SCAN single point with density of states (6 atoms, 196 k-points, 1,568-point k-mesh for the density of states): 14 s on 16 vCPUs (AMD EPYC)."]}}